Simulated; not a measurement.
{"formula": "UMoC2", "space_group": "Pnma", "property": "altermagnetism and spin splitting", "method": {"name": "r²SCAN", "program": "dft", "known_error": "Its classing of a given order agreed with a second analysis for all 137 antiferromagnets in our tests, so it is as sure as the calculated order and structure."}, "notes": ["The values leave out spin–orbit coupling.", "The remaining notes are on the crystal's structure and ground state.", "A partly filled 5f shell has several states in r²SCAN, and a calculation can end in one that is up to 0.1 eV per atom above the lowest, with another gap and another ranking of the magnetic orders. In our tests, r²SCAN's volumes for metals with moments on uranium ran from 4% too small to 7% too large. In our tests against measurement, r²SCAN bound uranium's carbides too weakly, by 0.05 to 0.3 eV per atom, and most where they have least carbon.", "The moments on uranium are the spins alone, without the orbital moment, which opposes the spin and is usually as large or larger. The real moments on uranium, and their order, may be quite different, and in many such metals they vanish.", "DFT can miss strong correlation in the 5f bands of uranium, so the real states at the Fermi level may be quite different.", "r²SCAN can give a metal moments that are too large, or that the real one lacks, and can choose the wrong order."], "caution": "Some of these results are doubtful; see the notes after them.", "values": {"is_altermagnet": false, "largest_spin_moment_within_a_sphere_μB": 0.95, "best_other_order_less_best_altermagnet_meV_per_magnetic_atom": -3.3}, "structure": {"cell": {"a": 5.689, "b": 3.248, "c": 10.977}, "sites": [["U", "4c", 0.0791, 0.25, 0.1421], ["Mo", "4c", 0.4217, 0.25, 0.8986], ["C", "4c", 0.1656, 0.25, 0.7549], ["C", "4c", 0.2474, 0.25, 0.4915]], "relaxed_in": "r²SCAN", "starting_structure": "a measured one from the Crystallography Open Database"}, "ground_state": {"method": "r²SCAN", "program": "dft", "energy_above_hull_meV_per_atom": 0, "magnetic_order": "antiferromagnetic"}, "notes_on_the_results": {"notes": ["In the calculated order, spins are parallel out to 3.63 Å, and opposed in half of the U–U pairs at 3.70 Å and in half at 4.92 Å. The real crystal's pattern can be another.", "It isn't an altermagnet, since a translation takes one spin's atoms to the other's, which makes the two spins' bands the same at every k-point. Of the orders that were searched, the best altermagnet lies within 4 meV per U of it, which is too close to rank. That compares the best order of each sort on the structure and k-points of the search's rougher runs, and so leaves out what each gains by relaxing.", "The remaining notes are on the crystal's structure and ground state.", "Spin–orbit coupling takes the ground state's density of states at the Fermi level from 0.61 to 0.76 per eV per atom."]}}